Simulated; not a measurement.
{"series": "dmap* → CH3N(CH3)CH2C(CH3)O* + H* (dmap is 1-dimethylamino-2-propoxide, C5H12NO), on the clean faces of conductors", "what_changes": "the face", "about": "These values are gathered from the members' own records, and the series may have further members that aren't given here. A pair of members is compared in the methods that have both. The methods disagree on it if two put it in opposite orders, each by more than any stated margin, and it's otherwise too close to tell if one is within that margin. Signs are counted likewise. A percentage is null where the mean size is within the margin. Agreement between methods doesn't show that they're right.", "quantities": [{"quantity": "the reaction's energy, in eV", "methods_and_checks": ["Plane-wave PAW DFT. rev-vdW-DF2 made the structures and vibrations, from starts that learned potentials proposed, and r²SCAN+rVV10, optB88-vdW and RPBE are single points on those structures. optB88-vdW is close kin to rev-vdW-DF2, so their agreement shows little, and RPBE has no dispersion, so it binds large fragments too weakly. A star marks what is adsorbed. Each fragment is alone in its cell on a clean face, where a film that grows is crowded and rough. Energies are electronic, with no zero-point energy unless they say so. Against 9 binding energies of H, O and small molecules on Ru, Rh and Ir, derived from measurements, the mean absolute error was 0.33 eV (29% of the mean size) in rev-vdW-DF2, 0.49 (43%) in r²SCAN+rVV10, 0.33 (29%) in optB88-vdW and 0.29 (25%) in RPBE. In rev-vdW-DF2, all of them were too strong. RPBE's error is mostly that of NH₃ and two alkanes, which it binds too weakly or not at all. In rev-vdW-DF2, 7 differences between them of over 0.2 eV (0.61 on average) were 25% off, and 100% had the right sign. So rev-vdW-DF2 missed our pass mark (0.2 eV and 25%, with differences under 50% off and 85% right in sign). Trends between faces are barely tested. No measured case had a halogen, a precursor or a large ligand, or was on Mo or a compound."], "members": [{"member": "Cu(111)", "rev-vdW-DF2": 0.72, "r²SCAN+rVV10": 0.82, "optB88-vdW": 0.74, "RPBE": 0.42}, {"member": "Ni(111)", "rev-vdW-DF2": 0.16, "r²SCAN+rVV10": 0.29, "optB88-vdW": 0.25, "RPBE": 0.39}, {"member": "NiAl(100)", "rev-vdW-DF2": -0.3, "r²SCAN+rVV10": -0.31, "optB88-vdW": -0.35, "RPBE": -0.16}, {"member": "NiAl(110)", "rev-vdW-DF2": 0.56, "r²SCAN+rVV10": 0.49, "optB88-vdW": 0.65, "RPBE": 0.83}, {"member": "NiSi(010)", "rev-vdW-DF2": -0.28, "r²SCAN+rVV10": -0.41, "optB88-vdW": -0.26, "RPBE": -0.15}, {"member": "NiSi(111)", "rev-vdW-DF2": -0.32, "r²SCAN+rVV10": -0.51, "optB88-vdW": -0.29, "RPBE": -0.06}, {"member": "NiSi₂(111)", "rev-vdW-DF2": 0.61, "r²SCAN+rVV10": 0.63, "optB88-vdW": 0.57, "RPBE": 0.76}, {"member": "Ni₂Al₃(10-11)", "rev-vdW-DF2": -0.05, "r²SCAN+rVV10": -0.04, "optB88-vdW": -0.12, "RPBE": 0.05}, {"member": "δ-Ni₂Si(100)", "rev-vdW-DF2": 0.53, "r²SCAN+rVV10": 0.53, "optB88-vdW": 0.61, "RPBE": 0.43}, {"member": "η₂-CuAl(001)", "rev-vdW-DF2": 0.26, "r²SCAN+rVV10": 0.34, "optB88-vdW": 0.18, "RPBE": 0.37}, {"member": "θ-CuAl₂(001)", "rev-vdW-DF2": 0.34, "r²SCAN+rVV10": 0.48, "optB88-vdW": 0.25, "RPBE": 0.44}, {"member": "θ-CuAl₂(101)", "rev-vdW-DF2": 0.7, "r²SCAN+rVV10": 0.46, "optB88-vdW": 0.79, "RPBE": 0.86}], "agreement": {"margin": 0.05, "all methods but RPBE": {"on_each_member's_sign": {"agree": 11, "disagree": 0, "too_close_to_tell": 1}, "on_each_pair's_order": {"agree": 51, "disagree": 6, "too_close_to_tell": 9}}, "all methods": {"on_each_member's_sign": {"agree": 11, "disagree": 0, "too_close_to_tell": 1}, "on_each_pair's_order": {"agree": 44, "disagree": 10, "too_close_to_tell": 12}}, "r²SCAN+rVV10 against rev-vdW-DF2": {"on_each_member's_sign": {"agree": 11, "disagree": 0, "too_close_to_tell": 1}, "on_each_pair's_order": {"agree": 53, "disagree": 2, "too_close_to_tell": 11}, "mean_difference": -0.0133, "mean_absolute_difference_as_percent_of_the_mean_size": 23.2, "mean_absolute_difference_in_changes_between_members_as_percent_of_their_mean_size": 30.8}, "optB88-vdW against rev-vdW-DF2": {"on_each_member's_sign": {"agree": 11, "disagree": 0, "too_close_to_tell": 1}, "on_each_pair's_order": {"agree": 57, "disagree": 1, "too_close_to_tell": 8}, "mean_difference": 0.0075, "mean_absolute_difference_as_percent_of_the_mean_size": 15.5, "mean_absolute_difference_in_changes_between_members_as_percent_of_their_mean_size": 17.8}, "RPBE against rev-vdW-DF2": {"on_each_member's_sign": {"agree": 11, "disagree": 0, "too_close_to_tell": 1}, "on_each_pair's_order": {"agree": 49, "disagree": 2, "too_close_to_tell": 15}, "mean_difference": 0.104, "mean_absolute_difference_as_percent_of_the_mean_size": 42.4, "mean_absolute_difference_in_changes_between_members_as_percent_of_their_mean_size": 35.1}}}, {"quantity": "the barrier, as the rise from the reactants to the highest of them, the top and the products, in eV", "methods_and_checks": ["Plane-wave PAW DFT. rev-vdW-DF2 made the structures and vibrations, from starts that learned potentials proposed, and r²SCAN+rVV10, optB88-vdW and RPBE are single points on those structures. optB88-vdW is close kin to rev-vdW-DF2, so their agreement shows little, and RPBE has no dispersion, so it binds large fragments too weakly. A star marks what is adsorbed. Each fragment is alone in its cell on a clean face, where a film that grows is crowded and rough. Energies are electronic, with no zero-point energy unless they say so. Against 15 barriers of small molecules on Ru, Rh, Ir and NiAl, derived from measurements (three are those of functionals that match molecular beams, one of them RPBE), the mean absolute error was 0.41 eV (46% of the mean size) in rev-vdW-DF2, 0.50 (55%) in r²SCAN+rVV10, 0.35 (39%) in optB88-vdW and 0.16 (18%) in RPBE. On average rev-vdW-DF2 put the 7 from the gas 0.56 eV (77%) too low, the 5 splittings on the surface 0.29 eV (31%) too low and the 3 recombinations 0.28 eV (22%) too high. In rev-vdW-DF2, 29 differences between them of over 0.2 eV (0.87 on average) were 58% off, and 86% had the right sign. So rev-vdW-DF2 missed our pass mark (0.2 eV and 25%, with differences under 50% off and 85% right in sign). RPBE met it. Trends between faces are barely tested. No measured case had a halogen, a precursor or a large ligand, or was on Mo or a silicide."], "members": [{"member": "Cu(111)", "rev-vdW-DF2": 1.18, "r²SCAN+rVV10": 1.28, "optB88-vdW": 1.22, "RPBE": 1.1}, {"member": "Ni(111)", "rev-vdW-DF2": 0.87, "r²SCAN+rVV10": 1.0, "optB88-vdW": 0.97, "RPBE": 1.01}, {"member": "NiAl(100)", "rev-vdW-DF2": 0.93, "r²SCAN+rVV10": 1.0, "optB88-vdW": 0.93, "RPBE": 0.95}, {"member": "NiAl(110)", "rev-vdW-DF2": 1.2, "r²SCAN+rVV10": 1.2, "optB88-vdW": 1.3, "RPBE": 1.3}, {"member": "NiSi(010)", "rev-vdW-DF2": 1.04, "r²SCAN+rVV10": 1.08, "optB88-vdW": 1.14, "RPBE": 1.28}, {"member": "NiSi(111)", "rev-vdW-DF2": 1.37, "r²SCAN+rVV10": 1.34, "optB88-vdW": 1.51, "RPBE": 1.61}, {"member": "NiSi₂(111)", "rev-vdW-DF2": 1.6, "r²SCAN+rVV10": 1.58, "optB88-vdW": 1.58, "RPBE": 1.6}, {"member": "Ni₂Al₃(10-11)", "r²SCAN+rVV10": 1.66, "optB88-vdW": 1.59, "RPBE": 1.6}, {"member": "δ-Ni₂Si(100)", "rev-vdW-DF2": 1.1, "r²SCAN+rVV10": 1.14, "optB88-vdW": 1.17, "RPBE": 1.19}, {"member": "η₂-CuAl(001)", "r²SCAN+rVV10": 1.68, "RPBE": 1.59}, {"member": "θ-CuAl₂(001)", "note": "On a rigid slab the saddle has no imaginary mode, so its lowest one is left out of the rates.", "rev-vdW-DF2": 1.79, "r²SCAN+rVV10": 1.96, "optB88-vdW": 1.78, "RPBE": 1.78}, {"member": "θ-CuAl₂(101)", "rev-vdW-DF2": 1.66, "r²SCAN+rVV10": 1.66, "optB88-vdW": 1.72, "RPBE": 1.67}]}]}